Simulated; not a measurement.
{"formula": "Pt5Se4", "space_group": "P2_1/c", "property": "relaxed structure and ground state", "method": {"name": "LAK", "program": "VASP 6.6.1", "in_general": "The crystal is relaxed with density functional theory in VASP, a plane-wave PAW code, using LAK, a meta-GGA functional, with spin. DFT starts from a learned potential's guess (PET-MAD or PET-OMat) where that lies near the starting structure, and from the starting structure too where the guess goes far. A few collinear magnetic orders are tried wherever a moment survives, and the relaxation keeps the starting symmetry unless such an order lowers it. All this is at 0 K, for perfectly ordered crystals, without zero-point energy, spin–orbit coupling, a Hubbard U or long-range dispersion forces. VASP gives the energies, forces and stresses, and our own optimiser moves the atoms and the cell, with the stress corrected for the finite cutoff."}, "structure": {"cell": {"a": 6.727, "b": 4.737, "c": 11.443, "beta": 101.86}, "sites": [["Pt", "2a", 0, 0, 0], ["Pt", "4e", 0.2242, 0.1594, 0.6706], ["Pt", "4e", 0.331, 0.6708, 0.0018], ["Se", "4e", 0.0868, 0.133, 0.3642], ["Se", "4e", 0.4866, 0.5427, 0.357]], "relaxed_in": "LAK", "starting_structure": "a measured one from the Crystallography Open Database", "before_relaxation": {"space_group": "P2_1/c", "cell": {"a": 6.577, "b": 4.61, "c": 11.122, "beta": 101.59}, "sites": [["Pt", "2a", 0, 0, 0], ["Pt", "4e", 0.223, 0.163, 0.674], ["Pt", "4e", 0.331, 0.67, 0.003], ["Se", "4e", 0.089, 0.132, 0.364], ["Se", "4e", 0.491, 0.532, 0.359]]}}, "values": {"volume_Å3_per_atom": 19.83, "density_g_per_cm3": 12.02, "formation_energy_eV_per_atom": -0.363, "band_gap_eV": 0.0, "magnetic_order": "none"}, "measured": ["Measured at an unlisted temperature: a = 6.577 Å, b = 4.610 Å, c = 11.122 Å and β = 101.59° (Matković and Schubert, Journal of the Less Common Metals, 1977; COD 9012387). The relaxed volume is 8.0% larger. In the measured cell, the relaxed fractional coordinates put every atom within 0.06 Å of its measured place."], "notes_on_the_results": {"notes": ["Relaxed Pt₅Se₄: space group P2_1/c, 18 atoms in the primitive cell, 19.83 Å³ per atom, 12.02 g/cm³", "Neighbours: Pt1 has 2 Se at 2.48 Å and 4 Pt (2 at 2.71 and 2 at 2.73 Å). Pt2 has 4 Se at 2.47 to 2.75 Å and 2 Pt at 2.70 and 2.73 Å [PtSe₄, with angles of 76 to 164°; 1 more Se at 3.44 Å]. Pt3 has 3 Se (1 at 2.49 and 2 at 2.53 Å) and 3 Pt (1 at 2.70, 1 at 2.71 and 1 at 2.80 Å). Se1 has 4 Pt at 2.47 to 2.75 Å. Se2 has 4 Pt (1 at 2.48, 2 at 2.53 and 1 at 2.65 Å).", "Formation energy: −0.363 eV per atom, from fcc Pt (space group Fm-3m, ferromagnetic in LAK, unlike the real metal) and trigonal Se (space group P3_121).", "Magnetism: no moments. No lower state came from starting with parallel spins.", "Band gap (LAK): none, so it is a metal. The density of states at the Fermi level, averaged over about 0.1 eV, is 0.33 per eV per atom."]}, "run_times": {"this_calculation": ["VASP, LAK single point (18 atoms, 18 k-points, spin-polarised, light settings): 6.9 min on 4 vCPUs (AMD EPYC).", "VASP, LAK single point, 3 runs (18 atoms): from 3.0 min (72 k-points, light settings) to 7.4 min (72 k-points, spin-polarised, light settings) on 16 vCPUs (AMD EPYC), summing to 16 min.", "The learned potential PET-OMat, finite-difference Hessian to precondition DFT's relaxation (18 atoms): 10 s on 4 vCPUs (AMD EPYC).", "VASP, LAK relaxation (18 atoms, 72 k-points, 4 steps): 23 min on 16 vCPUs (AMD EPYC).", "VASP, LAK single point with band energies (18 atoms, 144 k-points, bands at 115 k-points): 29 min on 16 vCPUs (AMD EPYC).", "Together these used 19 vCPU-hours."]}}